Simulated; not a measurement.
{"fragment": "NH2NH", "formula": "H3N2", "covered_by": "CH2CHCH2*, 3 in the cell, or 2.7 a nm²", "face": "Mo(321)", "about": "Part of a network of reactions for the thermal atomic layer deposition of Mo on itself. The slab was cut from the crystal at rev-vdW-DF2's lattice (a = 3.149 Å), and is 8.2 Å thick, with its lowest 45% of atoms held. It has narrow (110) terraces, between close-packed steps. In rev-vdW-DF2's tests of this slab with Cl, CO and an adatom, a finer k-mesh than the energies' moved an energy of adsorption by up to 0.02 eV (0.9%), a wider cell (where the site was the same) by 0.010 eV (0.5%), and more held layers by 0.007 eV (0.4%), where the percentages are of those energies' mean size.", "method": "Plane-wave PAW DFT in our DFT code. rev-vdW-DF2 made the structures and vibrations, from starts that learned potentials proposed, and r²SCAN+rVV10, optB88-vdW and RPBE are single points on those structures. optB88-vdW is close kin to rev-vdW-DF2, so their agreement shows little. RPBE has no dispersion, so it binds large fragments too weakly, to the slab and to each other. A star marks what is adsorbed. Energies are electronic, with no zero-point energy unless they say so. PET-MAD ran with D3 dispersion. The slab is Mo66, with its lowest 30 atoms held, in a cell of 1.11 nm² by 25 Å, with a dipole correction. Its k-mesh is 2×2 shifted for structures and 3×3 for energies, which are extrapolated from a Gaussian smearing of 0.2 eV. Each energy had a search for lower electronic states. rev-vdW-DF2's also tested for a magnet, and the other methods have spin only where it found one. In a bond or a structure the slab's atoms are marked (s) and the layer's (l), and z is from the slab's highest atom under the layer alone. Atoms count as bonded within 1.22 times the sum of their covalent radii plus 0.1 Å, and hollows of different stacking aren't told apart. Wavenumbers are with the slab held still, so by the reduced mass the stretch of a bond to one of its atoms is too low, by up to about half where that atom is much the lighter. The layer is held still too, so the stretch of a heavy atom's bond to one of its light atoms can be several times too low. The layer's copies are spectators, and whatever the equation names is added to them. Every structure has that same count, which stay whole on the slab but are arranged anew, and its energy is taken against the layer alone, as its own search arranged it, which needn't be the lowest way. What is added can squeeze the spectators into the rest of a small cell, which can cost more than on a wide face at this coverage. Only a metal atom that is added, bare or in a complex, may bond to spectators, and not if one of its ligands is their like. Any other bond to one counts as another species, and so as another step. Whether such a layer would form, or last at a process's temperature, isn't tested here.", "the_layer_alone_in_rev-vdW-DF2": {"copies_by_their_bonds": {"C to 1 Mo; C to 2 Mo; C to 3 Mo; H to 1 Mo (×2)": 3}}, "known_errors": ["Against 9 binding energies of H, O and small molecules on Ru, Rh and Ir, derived from measurements, the mean absolute error was 0.33 eV (29% of the mean size) in rev-vdW-DF2, 0.49 (43%) in r²SCAN+rVV10, 0.33 (29%) in optB88-vdW and 0.29 (25%) in RPBE. In rev-vdW-DF2, all of them were too strong. RPBE's error is mostly that of NH₃ and two alkanes, which it binds too weakly or not at all. In rev-vdW-DF2, 7 differences between them of over 0.2 eV (0.61 on average) were 25% off, and 100% had the right sign. So rev-vdW-DF2 missed our pass mark (0.2 eV and 25%, with differences under 50% off and 85% right in sign). Trends between faces are barely tested. No measured case had a halogen, a precursor or a large ligand, or was on Mo or a compound.", "That check is of clean faces. Among spectators only two values were checked, water's binding among O on Ru and CO's barrier to burning among O on Rh (with 0.44 of a layer, against the measured 0.5), and the mean absolute error was 0.18 eV (20% of the mean size) in rev-vdW-DF2, 0.33 (37%) in r²SCAN+rVV10, 0.18 (21%) in optB88-vdW and 0.27 (30%) in RPBE. These are too few for a pass.", "A lower arrangement may exist. A fragment that is no step's reactant has seldom had such a start.", "Of 161 random states and tops on covered faces, a search twice as long from another seed found one lower by over 0.1 eV for 29 (18%), by 1.12 eV at most, and only a higher one for 25. It found one for 1 of the 2 that had none.", "In 14 random cases with no spin in the narrower cells, VASP's r²SCAN+rVV10 gave the saddles' heights over their two ends within 0.008 eV of this program's on average (1.0% of their mean size), and 0.04 eV at worst."], "search": "The learned potential PET-MAD relaxed 68 starts, and then 32 changes to the lowest. Another learned potential relaxed the lowest again. DFT relaxed 5 of the proposed structures.", "reaction": "2 NH3(g) → NH2NH* + 1.5 H2(g)", "its_energy_eV": {"covered": {"rev-vdW-DF2": 0.28, "r²SCAN+rVV10": 0.36, "optB88-vdW": 0.32, "RPBE": 1.54, "range": "1.26 eV, 202% of their mean size (0.08 eV without RPBE)", "signs": "agree"}, "clean": {"rev-vdW-DF2": -0.35, "r²SCAN+rVV10": -0.35, "optB88-vdW": -0.36, "RPBE": 0.53}}, "rise_from_the_clean_face_eV": {"rev-vdW-DF2": 0.63, "r²SCAN+rVV10": 0.71, "optB88-vdW": 0.68, "RPBE": 1.01, "range": "0.38 eV, 50% of their mean size (0.08 eV without RPBE)", "signs": "agree"}, "in_rev-vdW-DF2": {"bonded": "N to 2 Mo; N to 1 Mo", "bonded_on_the_clean_face": "N to 2 Mo; N to 1 Mo", "bonds_to_the_slab_Å": {"N1–Mo(s)": [2.15, 2.21], "N3–Mo(s)": [2.22]}, "own_bonds_Å": {"N1–H2": 1.03, "N1–N3": 1.44, "N3–H4": 1.03, "N3–H5": 1.02}, "bader_charge_e": -0.47, "bader_charges_e": {"N1": -0.83, "H2": 0.35, "N3": -0.74, "H4": 0.38, "H5": 0.37}, "work_function_eV": {"the_layer_alone": 3.6, "with_it": 3.17}, "wavenumbers_cm-1": "131 200 221 324 427 443 564 856 1009 1122 1330 1530 3175 3335 3376", "to_the_nearest_spectators_Å": ["H2–H(l) 2.05", "H4–H(l) 2.29", "H4–H(l) 2.70"], "structure_Å": "N1 0.00 0.00 1.64; H2 -0.33 -0.38 2.53; N3 1.42 0.19 1.66; H4 1.69 1.16 1.42; H5 1.88 -0.14 2.52; Mo(s) -1.16 0.70 -0.03; Mo(s) 0.89 -1.17 0.00; H(l) -1.81 -1.73 2.06; H(l) 3.96 1.40 1.18; H(l) 1.11 3.80 1.30"}, "run_times": ["a search for a fragment's layers with the learned potential PET-MAD (162 atoms): 6,556 s on 16 vCPUs (AMD EPYC).", "anneals by molecular dynamics, and relaxations with a learned potential, and not DFT (90 atoms): 117 s on one shared H100.", "relaxations with a learned potential, and not DFT, 2 runs (90 to 95 atoms): 1 s each on one shared H100.", "rev-vdW-DF2 relaxation of a slab in our DFT code, 9 runs (90 to 95 atoms): 104 to 466 s each on 16 vCPUs (AMD EPYC, Intel Xeon).", "rev-vdW-DF2 single point on a slab in our DFT code, with a search for lower electronic states, 5 runs (90 to 95 atoms): 73 to 850 s each on 16 vCPUs (AMD EPYC, Intel Xeon).", "a search for a fragment's poses with the learned potential PET-MAD (71 atoms): 134 s on 16 vCPUs (AMD EPYC).", "a search for a fragment's poses among spectators with the learned potential PET-MAD (95 atoms): 417 s on 16 vCPUs (AMD EPYC).", "r²SCAN+rVV10 single point on a slab in our DFT code, with a search for lower electronic states, 2 runs (90 to 95 atoms): 221 to 829 s each on 16 vCPUs (Intel Xeon).", "optB88-vdW single point on a slab in our DFT code, with a search for lower electronic states, 2 runs (90 to 95 atoms): 55 to 59 s each on 16 vCPUs (AMD EPYC).", "RPBE single point on a slab in our DFT code, with a search for lower electronic states, 2 runs (90 to 95 atoms): 47 to 73 s each on 16 vCPUs (AMD EPYC).", "rev-vdW-DF2 force constants of an adsorbate by finite differences in our DFT code (95 atoms): 781 s on 16 vCPUs (AMD EPYC)."]}